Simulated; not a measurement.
{"formula": "Pb3Bi2Se2S4", "space_group": "R-3m", "property": "refractive index and optical absorption", "method": {"name": "r²SCAN with spin–orbit coupling, by independent particles, with the shift that would give HSE06's gap without the coupling, and without excitons, local fields or phonons", "program": "dft", "known_error": "In our tests it missed 15 measured gaps of compounds of Tl, Pb or Bi by 0.4 eV on average, mostly too low, and eight refractive indices were 4% too high."}, "notes": ["Each transition is smeared by 0.1 eV, which limits how well an onset is placed.", "The remaining notes are on the crystal's structure and ground state.", "The ground state's two gaps alone don't show whether spin–orbit coupling has inverted the bands.", "Without spin–orbit coupling, the gap in r²SCAN+rVV10 of a compound of Pb, Bi or Po can be far wider than the real one, as it is in PbTe and Bi₂Te₃.", "With spin–orbit coupling a gap in r²SCAN+rVV10 is usually too narrow, unless the bands are inverted, so it needn't be nearer the real one than the gap without."], "caution": "Some of these results are doubtful; see the notes after them.", "structure": {"cell": {"a": 4.149, "c": 59.847}, "sites": [["Pb", "3a", 0, 0, 0], ["Pb", "6c", 0, 0, 0.275], ["Bi", "6c", 0, 0, 0.4507], ["Se", "6c", 0, 0, 0.1902], ["S", "6c", 0, 0, 0.0872], ["S", "6c", 0, 0, 0.3624]], "relaxed_in": "r²SCAN+rVV10", "starting_structure": "a guess, made by putting other elements into another crystal's structure, and relaxing or resizing it with learned potentials"}, "values": {"refractive_index_at_long_wavelengths": 4.31, "electronic_permittivity": 18.6, "refractive_index_at_589_nm": 4.69, "refractive_index_at_589_nm_by_polarisation": {"across c": 4.76, "along c": 4.53}, "birefringence_at_long_wavelengths": 0.239, "birefringence_at_589_nm": 0.237, "abbe_number": null, "onset_of_direct_absorption_at_1_per_μm_eV": 0.57, "onset_above_band_gap_eV": 0.23, "onset_of_direct_absorption_at_10_per_μm_eV": 1.28, "direct_absorption_at_589_nm_per_μm": 38, "efficiency_of_an_ideal_solar_cell_0.5_μm_thick_by_direct_absorption_percent": 6.2}, "ground_state": {"method": "r²SCAN+rVV10", "program": "dft", "energy_above_hull_meV_per_atom": 5, "magnetic_order": "none"}, "notes_on_the_results": {"notes": ["Every transition is moved up by 0.17 eV, which without the coupling would make the least direct gap 0.87 eV, as in HSE06. The coupling narrows r²SCAN's least direct gap by 0.53 eV, to 0.16 eV, which the shift makes 0.34 eV. It narrows r²SCAN's band gap by 0.53 eV, and the same change turns the 0.87 eV in HSE06 into 0.34 eV.", "Some polarisation reaches 1 per μm at 0.55 eV, and at 0.63 eV all of them do, a spread of 0.08 eV. By axis, it is first reached at 0.55 eV across c and 0.63 eV along c.", "Up to 7 eV, the mean ε₂, smoothed by 0.1 eV, has a peak of 27 at 3.0 eV.", "Light of 589 nm lies above the direct gap, so the index there is the real part of a complex one, which we haven't tested and which can change fast with the wavelength. The mean index doesn't rise from 656 nm to 486, where it is 4.96 and 4.72, so it has no Abbe number.", "Sunlight (AM1.5G) offers 68.2 mA/cm² above the band gap of 0.34 eV, of which a film 500 nm thick on a mirror, with no reflection at its front, absorbs 63.5. With only the radiative loss of a perfect absorber with that gap, a film's efficiency would be 6.2%. That is as uncertain as the absorption near the edge.", "Without the coupling, by the same functional and shift, absorption would reach 1 per μm at 1.33 eV, which is 0.46 eV above its band gap of 0.87 eV; the spread between polarisations would be 0.25 eV; at 589 nm the absorption would be 11 per μm and the index 4.90; a film's efficiency would be 21.2%.", "Local fields would lower the index and the absorption most for light polarised perpendicular to its layers. In our tests on four layered semiconductors, that index less the one within the layers was 0.2 to 0.6 too high, so a large birefringence may be half the real one, and a small one many times too small or of the wrong sign. The shift exceeds the unshifted direct gap with the coupling, so the strength of the absorption near the edge is uncertain."]}, "run_times": {"this_property": ["r²SCAN single point, 2 runs (11 atoms): 10 s (49 k-points) and 20 s (169 k-points) on 4 vCPUs (Intel Xeon).", "r²SCAN single point with band energies, 2 runs (11 atoms, 100 k-points): 11 s (bands at 3 k-points) and 22 s (bands at 48 k-points) on 4 vCPUs (Intel Xeon).", "HSE06 single point with band energies (11 atoms, 49 k-points, bands at 4 k-points): 69 s on 16 vCPUs (Intel Xeon).", "r²SCAN+SOC single point with band energies (11 atoms, 49 k-points, with a search for the band edges over many further k-points): 14 s on 16 vCPUs (Intel Xeon).", "r²SCAN+SOC ground state and band symmetries (11 atoms, 6×6×6 k-mesh): 38 s on 16 vCPUs (AMD EPYC).", "r²SCAN+SOC single point with independent-particle optics (11 atoms, 169 k-points, 4,563-point k-mesh for the optics, 236 bands): 15 min on 16 vCPUs (Intel Xeon).", "r²SCAN single point with independent-particle optics (11 atoms, 169 k-points, 4,563-point k-mesh for the optics, 118 bands): 2.1 min on 16 vCPUs (Intel Xeon).", "r²SCAN single point with independent-particle optics (11 atoms, 169 k-points, 118 bands, k·p interpolation between the k-points): 58 s on 4 vCPUs (Intel Xeon).", "Together these used 5.3 vCPU-hours."]}}